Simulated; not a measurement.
{"formula": "Zr2MnFe3", "space_group": "R-3m", "property": "relaxed structure and formation energy", "method": {"name": "r²SCAN", "program": "dft", "known_error": "On magnetic metals in our tests, it missed measured formation enthalpies by 0.08 eV per atom and volumes by 2% on average. Its competing phases and elements may have used any of our builds. Put on one zero, their energies agreed within 0.13 meV per atom in nine of ten, but about one magnetic run in fifty ended in another state."}, "notes": ["A learned potential took the relaxation's first steps, and DFT finished it. No distortion of lower symmetry was looked for, except any that an order of spins or orbitals brings, so the crystal may be unstable against one.", "The hull is built from a list of measured and predicted phases of these elements, in the same method. Most of those were relaxed by a learned potential and then loosely by DFT, which in a few left the potential's cell as it was.", "In our tests the cohesive energies of 22 transition metals missed by 0.4 eV per atom on average, and a compound carries its elements' errors in proportion.", "The states at the Fermi level are averaged over about 0.1 eV.", "The formation energy is relative to ω-Zr (lower in r²SCAN than its usual form), antiferromagnetic δ-Mn (lower in r²SCAN than its usual form) and ferromagnetic bcc Fe.", "Our list of phases has no other structure of this formula, so none was compared.", "The relaxed crystal is itself among the listed phases, one from the Materials Project.", "r²SCAN puts the magnetic metals Cr, Fe and Co too low in energy beside many of their compounds, so one that has been made can seem unstable, most of all where that element is among its competing phases. In our tests, the formation energies of CoSb, Co₂P, Zr₂Co, HfCo₂, FeGe, FeSi and Cr₃Si lay about 0.1 to 0.2 eV per atom above measured ones, but those of Pt's alloys with Cr or Fe (CrPt₃, FePt, FePt₃ and Fe₃Pt) lay about as far below.", "r²SCAN can give a metal moments that are too large, or that the real one lacks, and can choose the wrong order."], "structure": {"cell": {"a": 5.002, "c": 12.563}, "sites": [["Zr", "6c", 0, 0, 0.3756], ["Mn", "3a", 0, 0, 0], ["Fe", "9d", 0.5, 0, 0.5]], "relaxed_in": "r²SCAN", "before_relaxation": {"source": "a calculated one from the Materials Project", "space_group": "R-3m", "cell": {"a": 5.001, "c": 12.548}, "sites": [["Zr", "6c", 0, 0, 0.3754], ["Mn", "3a", 0, 0, 0], ["Fe", "9d", 0.5, 0, 0.5]]}}, "values": {"formation_energy_eV_per_atom": -0.187, "energy_above_hull_meV_per_atom": 5, "cohesive_energy_eV_per_atom": 4.95, "band_gap_eV": 0.0, "states_at_fermi_level_per_eV_per_atom": 0.34, "unenhanced_sommerfeld_coefficient_mJ_per_K2_per_mol_of_atoms": 0.79, "density_g_per_cm3": 7.41, "volume_Å3_per_atom": 15.12, "magnetic_order": "ferrimagnetic", "kind_of_order_is_decided_in_this_method": true, "net_moment_μB_per_formula_unit": 7.1, "dimensions_of_bonding": 3, "is_polar": false, "nearest_neighbours_Å": {"Fe–Fe": 2.5, "Mn–Fe": 2.54, "Zr–Mn": 2.94}, "neighbours": {"Zr": "3 Mn at 2.94 Å, 9 Fe (6 at 2.95 and 3 at 3.00 Å) and 4 Zr (3 at 3.08 and 1 at 3.13 Å)", "Mn": "6 Fe at 2.54 Å and 6 Zr at 2.94 Å [icosahedron]", "Fe": "4 Fe at 2.50 Å, 2 Mn at 2.54 Å and 6 Zr (4 at 2.95 and 2 at 3.00 Å) [icosahedron]"}, "lowest_mixture_of_other_formulas": [{"formula": "ZrFe2", "space_group": "Fd-3m", "share_of_atoms": 0.75, "formation_energy_eV_per_atom": -0.199, "structure_is_from": "the Materials Project"}, {"formula": "ZrMn2", "space_group": "P6_3/mmc", "share_of_atoms": 0.25, "formation_energy_eV_per_atom": -0.171, "structure_is_from": "the Materials Project"}], "energy_above_that_mixture_meV_per_atom": 5}, "run_times": {"relaxation_and_ground_state": ["r²SCAN single point, 2 runs (6 atoms, spin-polarised): 8 s (5×5×5 k-mesh) and 59 s (8×8×8 k-mesh, light settings) on 4 vCPUs.", "r²SCAN single point (6 atoms, 8×8×8 k-mesh, spin-polarised, light settings): 44 s on 16 vCPUs (AMD EPYC).", "r²SCAN single point (6 atoms, 8×8×8 k-mesh, spin-polarised, light settings): 50 s on one H100 GPU.", "r²SCAN relaxation, 3 runs (spin-polarised): from 8 s (6 atoms, 432 k-points, 6 steps) to 37 s (12 atoms, 216 k-points, 7 steps) on 16 vCPUs (AMD EPYC), summing to 71 s.", "r²SCAN single point, 5 runs: from 8 s (6 atoms, 8×8×8 k-mesh, light settings) to 36 s (12 atoms, 256 k-points, spin-polarised, light settings) on 4 vCPUs, summing to 92 s.", "r²SCAN single point, 5 runs (12 atoms, spin-polarised): from 10 s (500 k-points) to 28 s (256 k-points, light settings) on 16 vCPUs (AMD EPYC), summing to 82 s.", "r²SCAN single point, with its SCF unconverged, 2 runs (6 atoms, 8×8×8 k-mesh, spin-polarised, light settings): 5.2 to 6.1 min each on 4 vCPUs.", "r²SCAN single point with band energies (6 atoms, 1,024 k-points, bands at 247 k-points, spin-polarised): 15 s on 16 vCPUs (AMD EPYC).", "Together these used 1.9 vCPU-hours and 50 s of an H100."]}}